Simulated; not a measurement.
{"property": "adsorption energy", "adsorbate": "BMe3", "adsorbate_name": "trimethylborane", "adsorbate_formula": "C3H9B", "surface": "Ru(0001), with a quarter layer of O in hcp hollows (2×2)", "series": ["Adsorption of compounds of B on Ru(0001), with a quarter layer of O in hcp hollows (2×2), changing the ligands", "Adsorption of the compounds MMe3 on Ru(0001), with a quarter layer of O in hcp hollows (2×2), changing the central atom M", "Adsorption of BMe3 on the metals, nitrides and oxides that meet in selective deposition, changing the surface", "Adsorption of BMe3 on Ru(0001), changing how the surface is ended"], "definition": "The energy of the slab with one adsorbate, less those of the relaxed clean slab and the free adsorbate, so that a negative one means binding. It has no zero-point, thermal or spin–orbit term.", "method": "Plane-wave PAW DFT, with a dipole correction and Gaussian smearing of 0.2 eV, extrapolated to none. r²SCAN+rVV10 relaxed the slabs at a cutoff of 570 eV with a shifted 2×2 mesh, and their energies are single points with a shifted 3×3 mesh. rev-vdW-DF2 and vdW-DF2 each relaxed the lowest structure and its references again, with no search of its own (so a looser form may be lower in it) and with the slab scaled to its own lattice, at 510 eV (570 for vdW-DF2). The free adsorbate is in a box, at Γ with 0.01 eV of smearing, relaxed from a conformer that the learned potential OrbMol chose. The DFT code's cutoffs are the middle of a smooth edge, and its single points have its search for lower electronic states. The slab's runs have no spin.", "slab": "The slab was cut from the bulk crystal, with 4 atomic layers. The lowest 2 are held at the bulk's places. Its cell has 64 Ru and 4 O, and one adsorbate on one side, which is 0.99 per nm².", "search": "The learned potential PET-MAD with D3 and another learned potential proposed poses from 240 starts and 48 further moves. DFT took a few steps in 10 trials, and went on to relax 4. The search was for the whole molecule, and didn't look for its reactions, whose products may lie much lower. Starts were put in contact, so a barrier may lie between the gas and a structure here.", "known_errors": "This sort of face wasn't checked against measurements. On others r²SCAN+rVV10 mostly bound small adsorbates too strongly, with mean errors of 23% for atoms, radicals and CO on bare metals, 31% for other molecules there and 41% on bare conducting compounds. Against the RPA on its own structures, on Cu, Ru, Mo and TiN, r²SCAN+rVV10 bound molecules more strongly by 0.42 eV on average (44%, in 38 cases), and atoms and radicals by 0.45 eV (12%, in 17). rev-vdW-DF2 did so by 21% and 13%. In 70 random cases, two searches that were at least as thorough as this one differed by over 0.05 eV in five (by up to 1.2 eV, or about 50%), and in a sixth only one of them found a minimum with the molecule whole. So a lower structure is missed in a few per cent or more. In 25 cases, 1.3 to 2 times the area moved the energy by 0.02 eV on average (1%), and 0.19 at most. On ten metallic faces two more held layers moved CO's and O's energies by 0.06 eV on average (2%), and by 0.13 at most.", "adsorption_energy_eV": {"r²SCAN+rVV10": -0.81, "rev-vdW-DF2": -0.63, "vdW-DF2": -0.45}, "agreement": "The 3 functionals agree on the sign. They span 0.36 eV, or 44% of r²SCAN+rVV10's value.", "log10_of_the_desorption_rate_per_s": {"about": "Only an estimate, which takes the binding energy for the barrier. Its prefactor of 1e16 per second is assumed, and could be off by two or three powers of ten. Each 0.1 eV of error in the energy is about another, and r²SCAN+rVV10 mostly binds too strongly, so the true rate is probably higher, and may lie outside the range. A reaction may come first.", "150 °C": {"r²SCAN+rVV10": 6, "range_over_the_functionals": [6, 11]}, "300 °C": {"r²SCAN+rVV10": 9, "range_over_the_functionals": [9, 12]}}, "in_r²SCAN+rVV10": {"geometry": {"about": "A bond here is a distance within 0.4 Å of the sum of two covalent radii, or 0.3 Å with H.", "binding": "Its B is bonded to 1 O of the surface.", "bonds_to_the_surface": {"adsorbate B (which had bonds to 3 C) to surface O (which had bonds to 3 Ru)": {"ang": [1.64], "bond_index_ICOBI": [0.6]}}, "height_of_its_lowest_C_over_the_outermost_O_ang": 1.56, "its_most_changed_bonds_free_and_adsorbed_ang": {"B–C": [[1.567, 1.636], [1.567, 1.609], [1.568, 1.607]], "C–H": [[1.091, 1.134], [1.091, 1.099], [1.091, 1.099], [1.098, 1.095]]}, "angles_free_and_adsorbed_deg": {"at its bonded B": [[119.6, 120.1, 120.3], [113.5, 114.2, 115.7]]}, "largest_move_in_the_slab_but_for_H_ang": {"O": 0.09}, "shortest_distance_to_its_periodic_images_ang": 6.43}, "parts_of_the_energy_eV": {"straining_the_slab": 0.1, "straining_the_adsorbate": 0.75, "between_its_periodic_images_without_the_slab": 0.0, "joining_the_two_in_those_shapes": -1.66}, "rVV10's_term_within_the_whole_eV": -0.48, "bader_charges_e": {"net_on_the_adsorbate's_atoms": 0.08, "at_its_closest_bonds_before_and_after": {"adsorbate B (which had bonds to 3 C)": [2.08, 2.06], "surface O (which had bonds to 3 Ru)": [-0.93, -1.11]}}, "dipole_of_the_free_adsorbate_debye": 0.04, "work_function_clean_and_covered_eV": [5.29, 5.36], "other_relaxed_structures": [{"binding": "1 of its H is bonded to 1 Ru of the surface.", "closest_bonds": ["adsorbate H (which had bonds to 1 C) to surface Ru, 2.01 Å"], "energy_from_the_same_zero_eV": -0.74}], "structure": {"about": "In Å, from the slab's nearest atom, with z along the outward normal.", "cell_ang": [[10.788, 0.0, 0.0], [-5.394, 9.343, 0.0], [0.0, 0.0, 28.0]], "adsorbate": ["B 0.42 0.21 1.57", "C -0.91 0.81 2.24", "H -0.76 1.05 3.30", "H -1.75 0.11 2.19", "H -1.23 1.75 1.76", "C 1.66 1.27 1.51", "H 2.24 1.30 2.43", "H 2.43 0.94 0.75", "H 1.35 2.30 1.30", "C 0.84 -1.26 2.06", "H 1.01 -1.28 3.15", "H 1.76 -1.64 1.60", "H 0.05 -2.00 1.86"], "nearest_atoms_of_the_slab": ["O 0.00 0.00 0.00", "Ru 2.61 1.51 -1.25", "Ru 1.38 -0.88 -1.22", "Ru 1.21 3.83 -1.20", "Ru -0.07 1.63 -1.23", "O 2.64 4.64 -0.07", "Ru 3.92 -0.86 -1.20", "O 5.34 -0.05 -0.07", "Ru 2.64 -3.06 -1.20", "Ru -0.06 -3.14 -1.29", "Ru -2.75 1.52 -1.28", "Ru -1.48 -0.85 -1.18", "Ru 5.34 1.61 -1.19", "O 2.65 -4.71 -0.07", "Ru -1.32 3.81 -1.20", "Ru 4.07 3.81 -1.19"]}}, "as_the_other_functionals_relaxed_it": {"rev-vdW-DF2": {"lattice_longer_by_percent": 0.5, "bond_from_its_B_to_O_ang": 1.64}, "vdW-DF2": {"lattice_longer_by_percent": 3.6, "binding": "No atom of it is within bonding distance of the surface, and it has no ordinary hydrogen bond.", "distance_from_its_B_to_O_ang": 2.56}}, "orbital_levels_from_the_vacuum_eV": {"about": "An empty level within 1.2 eV of the vacuum is left out.", "r²SCAN+rVV10": {"free_adsorbate": {"highest_filled": -7.38}}}, "runs_below": "They are those on the slab with its adsorbate, and any that ran out of memory. The references' had like inputs, and are left out with their warnings. The first steps were stopped after six on purpose, which the DFT code can call a failure.", "run_times": ["relaxations with a learned potential, and not DFT (81 atoms): 26 s on one shared H100.", "search for poses with the learned potential PET-MAD-S 1.6.0 and D3 (81 atoms): 630 s on 16 vCPUs (Intel Xeon).", "r²SCAN+rVV10 first steps from several poses in the DFT code, 3 runs (81 atoms): 550 to 1,477 s each on 8 vCPUs (AMD EPYC, Intel Xeon).", "r²SCAN+rVV10 relaxation, 3 runs (81 atoms): 90 to 1,034 s each on 8 vCPUs (AMD EPYC, Intel Xeon).", "r²SCAN+rVV10 single point, 3 runs (81 atoms): 335 to 1,630 s each on 8 vCPUs (AMD EPYC, Intel Xeon).", "rev-vdW-DF2 relaxation (81 atoms): 398 s on 8 vCPUs (Intel Xeon).", "rev-vdW-DF2 single point (81 atoms): 115 s on 8 vCPUs (AMD EPYC).", "vdW-DF2 relaxation (81 atoms): 1,439 s on 8 vCPUs (Intel Xeon).", "vdW-DF2 single point (81 atoms): 121 s on 8 vCPUs (AMD EPYC)."]}